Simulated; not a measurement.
{"formula": "Y7Zr", "space_group": "Fm-3m", "property": "magnetic ground state among collinear orders", "method": {"name": "r²SCAN", "program": "dft", "known_error": "On metals with no moment on V to Ni or in an f shell in our tests, it told rightly whether a magnet has a net moment or is an antiferromagnet in 4 of 7, gave moments to 7 of 18 that have no magnetic order, and made weak magnets' moments several times too large. Its competing phases and elements may have used any of our builds. Put on one zero, their energies agreed within 0.13 meV per atom in nine of ten, but about one magnetic run in fifty ended in another state."}, "notes": ["The moments are spins alone, and a site's is that within a sphere whose radius is about 0.4 of its atom's shortest bond.", "A label such as Y2 counts that element's sites, in the structure's order.", "r²SCAN can give a metal moments that are too large, or that the real one lacks, and can choose the wrong order."], "caution": "Some of these results are doubtful; see the notes after them.", "values": {"magnetic_order": "antiferromagnetic", "kind_of_order_is_decided_in_this_method": true, "net_moment_μB_per_formula_unit": 0.0, "site_moments_μB": {"Y2": [0.29, -0.29, 0.0], "Zr": [1.14, -1.14]}, "list_of_orders": [{"order": "the ground state's order (spins opposed in half of the Zr–Zr pairs at 7.09 Å)", "energy_meV_per_magnetic_atom": -134}, {"order": "spins opposed in 2/3 of the Zr–Zr pairs at 7.09 Å", "energy_meV_per_magnetic_atom": -31}, {"order": "no moments", "energy_meV_per_magnetic_atom": -1.1}, {"order": "parallel spins (0.7 μB on Zr)", "energy_meV_per_magnetic_atom": 0}]}, "structure": {"cell": {"a": 10.098}, "sites": [["Y", "4a", 0, 0, 0], ["Y", "24d", 0, 0.25, 0.25], ["Zr", "4b", 0.5, 0.5, 0.5]], "relaxed_in": "r²SCAN", "starting_structure": "a calculated one from the Alexandria database"}, "ground_state": {"method": "r²SCAN", "program": "dft", "energy_above_hull_meV_per_atom": 121}, "notes_on_the_results": {"notes": ["By their coarse meshes of k-points, the list's energies can be several meV off.", "Spins are opposed in half of the Zr–Zr pairs at 7.14 Å and in all at 10.10 Å. The spins form alternating (111) layers, 5.8 Å apart.", "This is the lowest state found from four collinear starts. The list's distances and energies, per Zr, are from rougher runs with fewer k-points, on the structure relaxed from parallel spins. With the two compared states relaxed and with the full k-points, this state lies 141 meV per Zr below parallel spins.", "In its magnetic order, a distortion strains the crystal by up to 0.6%, which is averaged out in the structure that is given."]}}